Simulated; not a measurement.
{"formula": "Pd3Ga7", "space_group": "Im-3m", "property": "surface energy and work function", "of": {"face": "(1 1 0)", "terminations": ["Ga, with Pd at 0.97 Å beneath it as cut", "Pd, with Ga at 0.10 Å beneath it as cut"]}, "method": {"name": "r²SCAN on a slab", "program": "dft", "known_error": "In our r²SCAN tests, work functions were 0.2 eV too low on average and up to 0.7 (37 faces of 16 crystals), and five elements' mean surface energies within 21% of measurement; compounds' are untested."}, "notes": ["The surface stress is rough: in our test on one face of a metal, it went from 0.8 to 1.9 N/m with the mesh and the thickness.", "The slab's two sides differ, so its energy and stress are their means, and any pair of numbers is in the order of the terminations.", "The slab is bare and stoichiometric. A learned potential (PET-OMat) chose its cut and starting positions, from which r²SCAN relaxed it, with its middle held. A reconstruction may have been missed, and no other thickness was tried."], "values": {"mean_surface_energy_J_per_m2": 1.08, "work_function_eV": [4.28, 4.35], "mean_tensile_surface_stress_averaged_over_directions_N_per_m": 0.0, "outer_atoms_move_out_from_slab_middle_A": [{"Ga": -0.4}, {"Pd": -0.13}]}, "structure": {"cell": {"a": 8.78}, "sites": [["Pd", "12e", 0.3437, 0, 0], ["Ga", "12d", 0.25, 0, 0.5], ["Ga", "16f", 0.1638, 0.1638, 0.1638]], "relaxed_in": "r²SCAN", "starting_structure": "a calculated one from the Materials Project", "slab": {"atoms": 40, "thickness_A": 12.4, "surface_cell": {"a": 7.6, "b": 7.6, "gamma": 109.5}}}, "ground_state": {"method": "r²SCAN", "program": "dft", "energy_above_hull_meV_per_atom": 0, "magnetic_order": "none"}, "notes_on_the_results": {"notes": ["The cut breaks 14.7 Pd–Ga (2.59 Å), 11.0 Ga–Ga (2.62 to 3.10 Å) and 3.7 Pd–Pd (2.74 Å) bonds per nm², for the two new faces together.", "Another cut of this face gives 1.08 J/m²."]}, "run_times": {"this_property": ["The learned potential PET-OMat, first guess at the structure, which DFT may not use (20 atoms): 9 s on 4 vCPUs (AMD EPYC).", "The learned potential PET-OMat, screening and relaxations of candidate slabs, 3 runs (at most 112 atoms): from 71 s (1 face) to 6.4 min (7 faces) on 16 vCPUs (AMD EPYC), summing to 9.7 min.", "r²SCAN relaxation in a fixed cell, 6 runs (cell with vacuum): from 47 s (40 atoms, 25 k-points, 5 steps) to 5.7 min (60 atoms, 25 k-points, 10 steps) on 16 vCPUs (AMD EPYC), summing to 15 min.", "r²SCAN single point, 9 runs: from 49 s (20 atoms, 704 k-points) to 4.2 min (60 atoms, 49 k-points, cell with vacuum) on 16 vCPUs (AMD EPYC), summing to 17 min.", "Together these used 11 vCPU-hours.", "These runs were for 6 cuts of its faces together."]}}